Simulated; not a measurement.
{"formula": "BP", "crystal": "BP", "space_group": "F-43m", "property": "how much a point defect lowers the lattice thermal conductivity", "of": {"defect": "Cl between the atoms", "charge": 1, "unpaired_electrons": 0, "masses_amu": {"Cl": 35.4}, "1e20_per_cm3_as_percent_of_the_atoms": 0.12}, "series": ["Defects between the atoms in BP, at a charge of +1, as scatterers of heat", "Cl between the atoms in BP, at each charge, as a scatterer of heat", "Cl between the atoms in different crystals, at a charge of +1, as a scatterer of heat"], "method": {"programs": "VASP 6.6.1 for the forces, phono3py 4.13 for three-phonon scattering and the Boltzmann equation, FourPhonon 1.3 for four-phonon scattering, and our own scripts for the sum over the three lowest branches, isotope scattering (by Tamura's formula), relaxations, force constants and T-matrix", "steps": ["The defect's spin and starting structure were taken from a separate search of ours in VASP, among several structures. By that search's energies in r²SCAN, set against HSE06's band edges, this is its stable charge for Fermi levels from 0 to 1.37 eV above the valence-band top, in a gap of 1.96 eV.", "It was relaxed in r²SCAN in supercells of 64 and 216 sites, and from r²SCAN's structure in HSE06 and in PBEsol in 64, each at that method's own lattice constants, in a uniform background charge. Since one k-point can distort a defect in the small supercell, r²SCAN relaxed it there with 4 symmetric ones, and the force that one alone then leaves was taken out of the other two methods' relaxations. Its distances and stretching constants are given for the large supercell in r²SCAN, and for the small one in the other two.", "In each of those, force constants were calculated for the guest and its first neighbours, and for any far-moved or spin-bearing atoms and their neighbours, by moves of ±0.02 Å, with symmetry used for equivalent atoms. In r²SCAN's small supercell that was done for the nearest 18 atoms, out to about the second neighbours, and every method takes the outer ones' part from there. HSE06 and PBEsol take the change from the small supercell to the large one from r²SCAN. Further out, to about 9 Å, the change in the force constants comes from the defect's strain and the pure crystal's third-order constants.", "Each phonon's rate of scattering is the T-matrix's, which holds to all orders for one defect in an endless crystal (after Mingo and others, 2010). It's averaged over the defect's orientations, multiplied by the concentration, and added to the phonon's other rates. A rate that is given for a frequency is a weighted mean over the phonons within about 12% of it, each scaled to it as the fourth power (or within about 20% and as the square, for the pure crystal's). So near a sharp resonance it can be far from the rate at that very frequency. Mass and bonds interfere, so their separate parts don't add up to the whole. A resonance here is a frequency at which one scattering channel's phase shift rises through an odd multiple of π/2, where that channel scatters as strongly as it can. It may be sharp or very broad, and is counted only if the shift goes on by at least 0.1π before it falls back. The shifts are found with the crystal's spectrum smoothed over about 0.2% of its highest frequency, so a resonance that needs a sharper feature of that spectrum, such as a flat band's edge, isn't counted. In 200 tests on coarser grids of frequencies and wavevectors, 96% gave the same result within 3%. In the others the lowest resonance moved by up to 60%, or was found on only one grid.", "The pure crystal was relaxed in each method, at 0 K and with no thermal expansion. HSE06's was relaxed in r²SCAN with the hybrid's change in the forces and stress added, as found in a supercell of 64 atoms.", "Its harmonic force constants come from moving each atom by ±0.02 Å, in r²SCAN in a supercell of 216 atoms. HSE06's and PBEsol's are those, plus the method's own difference from r²SCAN in 64 atoms. Each supercell has one k-point, away from Γ, and a cutoff of 420 eV. The dipoles' long-range part has VASP's Born charges in PBEsol, and the electronic permittivity in r²SCAN from our DFT code.", "Its third- and fourth-order constants were fitted to the forces in small, randomly shaken supercells, in r²SCAN and in PBEsol. HSE06 has no fit of its own. It takes r²SCAN's, with the third order multiplied by 1.04, the ratio of the two methods' cubic forces in one shaken supercell.", "The conductivity is the lattice's alone, with three-phonon, four-phonon and natural isotope scattering, and is a mean over directions unless one is named. Relaxation times were summed over a mesh of 29,791 wavevectors, except in the three lowest branches, which our own script summed over 6,000 distinct ones that crowd towards Γ. There the three- and four-phonon rates are interpolated, with the three-phonon ones near Γ calculated on meshes two and four times as fine. For longer waves than were calculated, both are taken to fall as the square of the frequency. What the full solution of the Boltzmann equation adds to the relaxation times' result was taken from a mesh of 9,261 wavevectors, and the tunnelling between branches was added."], "known_error": "This method missed our pass mark against measurements at 300 K. For 11 impurities that give few free carriers, r²SCAN's added thermal resistivity is typically off by a factor of 1.6, either way, where the mark was 1.5. The worst three are off by 2.5 to 3, and the conductivity itself typically by 22%. Of 21 pairs of their samples that differ clearly, 15 are in the right order. A twelfth impurity gave no result. No interstitial is in that check. It's much worse for dopants that give free carriers. For five in Si, 3C-SiC and GaN, the measured added resistivity is typically four times r²SCAN's, and can be far more, probably because the carriers' own scattering is left out. So these values aren't those of a crystal with that many free carriers. The change in the force constants is cut off beyond the nearest atoms, in every method alike. Against r²SCAN's own forces for a frozen sound wave, on ten dopants, that put the bonds' part of the scattering off by about 10% in the middle of the acoustic band, and by a typical factor of 1.5 (2.7 at worst) at the lowest frequencies tested, either way. Against published calculations of 12 defects, r²SCAN's added resistivity is within 40% for nine. For three shallow dopants it's about two to four times smaller than theirs, which we haven't explained."}, "results": {"r²SCAN": {"mean_conductivity_at_300_K_without_free_carriers_W_per_m_K": {"pure": 452, "1e17 per cm³": 450, "1e18 per cm³": 437, "1e19 per cm³": 358, "1e20 per cm³": 179, "1e21 per cm³": 64.0}, "defects_per_cm3_that_lower_it_by": {"a tenth": 3.7e+18, "half": 5.6e+19}, "with_1e20_defects_per_cm3": {"fall_at_300_K_percent": 60, "added_thermal_resistivity_at_300_K_m_K_per_kW": 3.4, "conductivity_at_300_K_with_part_of_the_scattering_W_per_m_K": {"the change of the bonds alone, as if the guest had no mass": 222}, "other_conductivities_W_per_m_K": {"at 200 K": {"pure": 903, "with_defects": 282}, "at 400 K": {"pure": 297, "with_defects": 139}, "at 600 K": {"pure": 177, "with_defects": 99.7}, "with boundaries that limit free paths to 20 nm, at 300 K": {"pure": 34.1, "with_defects": 26.8}, "with boundaries that limit free paths to 100 nm, at 300 K": {"pure": 105, "with_defects": 59.8}, "with boundaries that limit free paths to 1000 nm, at 300 K": {"pure": 272, "with_defects": 108}}, "below_which_half_of_the_heat_is_carried_by_relaxation_times_at_300_K": {"frequency_THz": {"pure": 5.7}, "free_path_nm": {"pure": 540}}, "mean_scattering_rates_of_phonons_at_300_K_per_ns": {"1.5 THz": {"by_the_defects": 0.1, "by_their_bonds_alone": 0.033, "in_the_pure_crystal": 2.3}, "2 THz": {"by_the_defects": 0.48, "by_their_bonds_alone": 0.11, "in_the_pure_crystal": 4.8}, "3 THz": {"by_the_defects": 99, "by_their_bonds_alone": 0.64, "in_the_pure_crystal": 7.2}, "4 THz": {"by_the_defects": 7.2, "by_their_bonds_alone": 2.9, "in_the_pure_crystal": 6.8}, "6 THz": {"by_the_defects": 110, "by_their_bonds_alone": 85, "in_the_pure_crystal": 15}, "8 THz": {"by_the_defects": 110, "by_their_bonds_alone": 93, "in_the_pure_crystal": 36}}}, "lowest_resonance": {"frequency_THz": 2.8}, "the_guest's_neighbours": [{"to": "1 B", "distance_Å": 1.75, "stretching_constant_eV_per_Å2": 17.1}, {"to": "1 P", "distance_Å": 1.93, "stretching_constant_eV_per_Å2": 21.1}, {"to": "1 B", "distance_Å": 2.37, "stretching_constant_eV_per_Å2": 4.6}, {"to": "1 P", "distance_Å": 2.39, "stretching_constant_eV_per_Å2": 6.5}], "principal_stiffnesses_against_moving_that_atom_alone_eV_per_Å2": {"Cl": [3.3, 17.1, 46.3]}}, "HSE06": {"mean_conductivity_at_300_K_without_free_carriers_W_per_m_K": {"pure": 513, "1e17 per cm³": 511, "1e18 per cm³": 494, "1e19 per cm³": 397, "1e20 per cm³": 195, "1e21 per cm³": 70.7}, "defects_per_cm3_that_lower_it_by": {"a tenth": 3.2e+18, "half": 5e+19}, "with_1e20_defects_per_cm3": {"fall_at_300_K_percent": 62, "added_thermal_resistivity_at_300_K_m_K_per_kW": 3.2, "conductivity_at_300_K_with_part_of_the_scattering_W_per_m_K": {"the change of the bonds alone, as if the guest had no mass": 248}, "other_conductivities_W_per_m_K": {"at 200 K": {"pure": 1010, "with_defects": 308}, "at 400 K": {"pure": 339, "with_defects": 150}, "at 600 K": {"pure": 202, "with_defects": 108}, "with boundaries that limit free paths to 20 nm, at 300 K": {"pure": 35.3, "with_defects": 27.7}, "with boundaries that limit free paths to 100 nm, at 300 K": {"pure": 112, "with_defects": 63.0}, "with boundaries that limit free paths to 1000 nm, at 300 K": {"pure": 305, "with_defects": 115}}, "below_which_half_of_the_heat_is_carried_by_relaxation_times_at_300_K": {"frequency_THz": {"pure": 5.9}, "free_path_nm": {"pure": 550}}, "mean_scattering_rates_of_phonons_at_300_K_per_ns": {"1.5 THz": {"by_the_defects": 0.089, "by_their_bonds_alone": 0.027, "in_the_pure_crystal": 2.2}, "2 THz": {"by_the_defects": 0.4, "by_their_bonds_alone": 0.088, "in_the_pure_crystal": 4.2}, "3 THz": {"by_the_defects": 130, "by_their_bonds_alone": 0.52, "in_the_pure_crystal": 6.2}, "4 THz": {"by_the_defects": 6.9, "by_their_bonds_alone": 2.3, "in_the_pure_crystal": 6.6}, "6 THz": {"by_the_defects": 100, "by_their_bonds_alone": 75, "in_the_pure_crystal": 12}, "8 THz": {"by_the_defects": 110, "by_their_bonds_alone": 91, "in_the_pure_crystal": 32}}}, "lowest_resonance": {"frequency_THz": 2.9}, "the_guest's_neighbours": [{"to": "1 B", "distance_Å": 1.73, "stretching_constant_eV_per_Å2": 19.1}, {"to": "1 P", "distance_Å": 1.93, "stretching_constant_eV_per_Å2": 23.0}, {"to": "1 B", "distance_Å": 2.33, "stretching_constant_eV_per_Å2": 4.8}, {"to": "1 P", "distance_Å": 2.35, "stretching_constant_eV_per_Å2": 7.5}], "principal_stiffnesses_against_moving_that_atom_alone_eV_per_Å2": {"Cl": [3.4, 18.1, 48.4]}}, "PBEsol": {"mean_conductivity_at_300_K_without_free_carriers_W_per_m_K": {"pure": 475, "1e17 per cm³": 473, "1e18 per cm³": 457, "1e19 per cm³": 366, "1e20 per cm³": 180, "1e21 per cm³": 66.3}, "defects_per_cm3_that_lower_it_by": {"a tenth": 3.1e+18, "half": 4.9e+19}, "with_1e20_defects_per_cm3": {"fall_at_300_K_percent": 62, "added_thermal_resistivity_at_300_K_m_K_per_kW": 3.5, "conductivity_at_300_K_with_part_of_the_scattering_W_per_m_K": {"the change of the bonds alone, as if the guest had no mass": 231}, "other_conductivities_W_per_m_K": {"at 200 K": {"pure": 938, "with_defects": 287}, "at 400 K": {"pure": 314, "with_defects": 138}, "at 600 K": {"pure": 187, "with_defects": 99.3}, "with boundaries that limit free paths to 20 nm, at 300 K": {"pure": 33.5, "with_defects": 26.3}, "with boundaries that limit free paths to 100 nm, at 300 K": {"pure": 104, "with_defects": 58.9}, "with boundaries that limit free paths to 1000 nm, at 300 K": {"pure": 280, "with_defects": 106}}, "below_which_half_of_the_heat_is_carried_by_relaxation_times_at_300_K": {"frequency_THz": {"pure": 5.5}, "free_path_nm": {"pure": 600}}, "mean_scattering_rates_of_phonons_at_300_K_per_ns": {"1.5 THz": {"by_the_defects": 0.1, "by_their_bonds_alone": 0.032, "in_the_pure_crystal": 2.5}, "2 THz": {"by_the_defects": 0.49, "by_their_bonds_alone": 0.11, "in_the_pure_crystal": 4.5}, "3 THz": {"by_the_defects": 110, "by_their_bonds_alone": 0.65, "in_the_pure_crystal": 5.9}, "4 THz": {"by_the_defects": 8.6, "by_their_bonds_alone": 3.2, "in_the_pure_crystal": 6.4}, "6 THz": {"by_the_defects": 110, "by_their_bonds_alone": 85, "in_the_pure_crystal": 13}, "8 THz": {"by_the_defects": 100, "by_their_bonds_alone": 89, "in_the_pure_crystal": 41}}}, "lowest_resonance": {"frequency_THz": 2.9}, "the_guest's_neighbours": [{"to": "1 B", "distance_Å": 1.75, "stretching_constant_eV_per_Å2": 17.4}, {"to": "1 P", "distance_Å": 1.95, "stretching_constant_eV_per_Å2": 19.7}, {"to": "1 B", "distance_Å": 2.32, "stretching_constant_eV_per_Å2": 4.3}, {"to": "1 P", "distance_Å": 2.35, "stretching_constant_eV_per_Å2": 7.0}], "principal_stiffnesses_against_moving_that_atom_alone_eV_per_Å2": {"Cl": [3.2, 16.3, 42.9]}}}, "agreement": "At 300 K, 1e20 of these defects per cm³ lower the mean conductivity by 60% in r²SCAN, 62% in HSE06 and 62% in PBEsol. So the methods agree closely on the added resistivity, whose largest value is 1.08 times the smallest. The lowest resonance is at 2.8 THz in r²SCAN, 2.9 THz in HSE06 and 2.9 THz in PBEsol.", "structure": {"host": {"cell_in_Å": {"r²SCAN": {"a": 4.532}, "HSE06": {"a": 4.516}, "PBEsol": {"a": 4.521}}, "sites_in_r²SCAN": [["B", "4a", 0.0, 0.0, 0.0], ["P", "4c", 0.25, 0.25, 0.25]], "starting_structure": "a measured one from the Crystallography Open Database"}, "the_guest's_place_in_r²SCAN_as_fractions_of_the_cell": [0.506, 0.133, 0.722], "nearby_atoms_in_r²SCAN_in_Å_from_the_guest_with_x_along_a_and_y_in_the_plane_of_a_and_b": [["Cl", 0.0, 0.0, 0.0], ["B", -0.38, -0.99, -1.4], ["P", 1.61, 0.96, 0.49], ["B", 0.05, 1.87, 1.45], ["P", -1.36, -1.96, 0.04], ["P", -1.29, 0.46, -2.31], ["B", -2.32, -0.64, 1.24], ["P", -1.15, 0.55, 2.43], ["B", 2.4, -0.56, 1.37], ["B", -2.27, 1.62, -1.01], ["P", -1.12, 2.8, 0.15], ["P", 1.1, -1.83, -2.22], ["P", 1.1, -1.7, 2.37], ["B", -0.05, -2.87, 1.21], ["B", 2.36, 1.77, -1.02], ["P", -3.43, 0.51, 0.12]]}, "notes": {"on all the methods": ["These values are for this defect alone, spread at random, with no clusters or precipitates. The higher concentrations may be far more than the crystal can dissolve.", "A charged defect comes with free carriers or with other defects that balance its charge, and their own scattering is left out, as is any heat that carriers conduct. For a shallow dopant, the free carriers can scatter more than the dopant does.", "Spin–orbit coupling is left out.", "In r²SCAN, the added resistivity at 1e20 per cm³ changes by 0.2% without the finest mesh of wavevectors, by relaxation times, and by under 0.1% if the second neighbours' own force constants come from the strain alone.", "In the small supercell, one k-point leaves a force of up to 0.48 eV/Å in r²SCAN on the structure that was relaxed with several. So the defect feels its periodic images strongly there, and the other methods' differences from r²SCAN are less sure.", "The pure crystal's own force constants and scattering rates were calculated once beforehand, in 77 core-hours, which the runs below leave out.", "VASP prints its BRMIX warning once in a charged cell's first, rough run, since that starts from neutral atoms' density. That one is harmless."]}, "run_times": ["r²SCAN relaxation in VASP, 2 runs (65 atoms): 51 to 618 s each on 32 vCPUs (Intel Xeon).", "r²SCAN relaxation in VASP, 2 runs (65 to 217 atoms): 101 to 1,100 s each on 16 vCPUs (AMD EPYC, Intel Xeon).", "r²SCAN force constants in VASP, 10 runs (65 to 217 atoms): 699 to 2,265 s each on 16 vCPUs (AMD EPYC, Intel Xeon).", "the change in the force constants, and the supercell's stability, 4 runs: 1 to 2 s each on 4 vCPUs (AMD EPYC, Intel Xeon).", "the T-matrix, and the Boltzmann equation in phono3py, 3 runs: 263 to 274 s each on 16 vCPUs (Intel Xeon).", "the scattering's phase shifts, for any resonances, 3 runs: 59 to 74 s each on 16 vCPUs (AMD EPYC, Intel Xeon).", "HSE06 relaxation in VASP (65 atoms): 217 s on 16 vCPUs (AMD EPYC).", "HSE06 force constants in VASP, 2 runs (65 atoms): 629 to 2,031 s each on 16 vCPUs (AMD EPYC).", "PBEsol relaxation in VASP (65 atoms): 46 s on 16 vCPUs (Intel Xeon).", "PBEsol force constants in VASP (65 atoms): 392 s on 16 vCPUs (AMD EPYC)."]}